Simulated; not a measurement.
{"formula": "VW2Cr3", "space_group": "P4/mmm", "property": "relaxed structure and formation energy", "method": {"name": "r²SCAN", "program": "dft", "known_error": "On magnetic metals in our tests, it missed measured formation enthalpies by 0.08 eV per atom and volumes by 2% on average. Its competing phases and elements may have used any of our builds. Put on one zero, their energies agreed within 0.13 meV per atom in nine of ten, but about one magnetic run in fifty ended in another state."}, "notes": ["A learned potential took the relaxation's first steps, and DFT finished it. No distortion of lower symmetry was looked for, except any that an order of spins or orbitals brings, so the crystal may be unstable against one.", "The values with spin–orbit coupling rest on a further run, with no atom moved and the spins started along c. All the others leave it out.", "The hull is built from a list of measured and predicted phases of these elements, in the same method. Most of those were relaxed by a learned potential and then loosely by DFT, which in a few left the potential's cell as it was.", "In our tests the cohesive energies of 22 transition metals missed by 0.4 eV per atom on average, and a compound carries its elements' errors in proportion.", "The states at the Fermi level are averaged over about 0.1 eV.", "A label such as Cr1 counts that element's sites, in the structure's order.", "The formation energy is relative to bcc V, bcc W and antiferromagnetic bcc Cr.", "Our list of phases has no other structure of this formula, so none was compared.", "r²SCAN puts the magnetic metals Cr, Fe and Co too low in energy beside many of their compounds, so one that has been made can seem unstable, most of all where that element is among its competing phases. In our tests, the formation energies of CoSb, Co₂P, Zr₂Co, HfCo₂, FeGe, FeSi and Cr₃Si lay about 0.1 to 0.2 eV per atom above measured ones, but those of Pt's alloys with Cr or Fe (CrPt₃, FePt, FePt₃ and Fe₃Pt) lay about as far below.", "r²SCAN can give a metal moments that are too large, or that the real one lacks, and can choose the wrong order."], "values": {"formation_energy_eV_per_atom": 0.084, "energy_above_hull_meV_per_atom": 132, "cohesive_energy_eV_per_atom": 5.09, "band_gap_eV": 0.0, "states_at_fermi_level_per_eV_per_atom": 0.36, "unenhanced_sommerfeld_coefficient_mJ_per_K2_per_mol_of_atoms": 0.85, "density_g_per_cm3": 11.93, "volume_Å3_per_atom": 13.33, "magnetic_order": "ferrimagnetic", "kind_of_order_is_decided_in_this_method": true, "net_moment_μB_per_formula_unit": 0.79, "formation_energy_with_spin_orbit_eV_per_atom": 0.09, "band_gap_with_spin_orbit_eV": 0.0, "states_at_fermi_level_with_spin_orbit_per_eV_per_atom": 0.35, "dimensions_of_bonding": 3, "is_polar": false, "nearest_neighbours_Å": {"V–Cr": 2.57, "W–Cr": 2.59}, "neighbours": {"V": "8 Cr at 2.57 Å, 2 W at 2.96 Å and 4 V at 2.99 Å", "W": "8 Cr (4 at 2.59 and 4 at 2.60 Å), 1 V at 2.96 Å and 5 W (4 at 2.99 and 1 at 3.03 Å)", "Cr1": "8 W at 2.60 Å and 6 Cr (4 at 2.99 and 2 at 3.02 Å)", "Cr2": "4 V at 2.57 Å, 4 W at 2.59 Å and 6 Cr (1 at 2.91, 4 at 2.99 and 1 at 3.02 Å)"}, "lowest_mixture_of_other_formulas": [{"formula": "VW2", "space_group": "I4/mmm", "share_of_atoms": 0.5, "formation_energy_eV_per_atom": -0.096, "structure_is_from": "OQMD"}, {"formula": "Cr", "share_of_atoms": 0.5}], "energy_above_that_mixture_meV_per_atom": 132}, "structure": {"cell": {"a": 2.991, "c": 8.944}, "sites": [["V", "1a", 0, 0, 0], ["W", "2g", 0, 0, 0.3306], ["Cr", "1d", 0.5, 0.5, 0.5], ["Cr", "2h", 0.5, 0.5, 0.1628]], "relaxed_in": "r²SCAN", "before_relaxation": {"source": "a calculated one from the Alexandria database", "space_group": "P4/mmm", "cell": {"a": 2.998, "c": 8.972}, "sites": [["V", "1a", 0, 0, 0], ["W", "2g", 0, 0, 0.3293], ["Cr", "1d", 0.5, 0.5, 0.5], ["Cr", "2h", 0.5, 0.5, 0.1612]]}}, "run_times": {"relaxation_and_ground_state": ["The learned potential PET-OMat, first guess at the structure, which DFT may not use (6 atoms): 9 s on 4 vCPUs (AMD EPYC).", "r²SCAN single point, 3 runs (6 atoms, spin-polarised): from 16 s (128 k-points) to 28 s (400 k-points, light settings) on 4 vCPUs (AMD EPYC), summing to 68 s.", "r²SCAN relaxation, 3 runs (6 atoms, spin-polarised): from 9 s (486 k-points, 6 steps) to 14 s (1,152 k-points, 5 steps) on 16 vCPUs, summing to 32 s.", "r²SCAN single point, 23 runs: from 7 s (6 atoms, 392 k-points, light settings) to 32 s (12 atoms, 216 k-points, spin-polarised, light settings) on 4 vCPUs, summing to 6.0 min.", "r²SCAN single point, 2 runs (12 atoms, 200 k-points, spin-polarised, light settings): 8 to 11 s each on 16 vCPUs (AMD EPYC).", "r²SCAN single point with band energies (6 atoms, 1,152 k-points, bands at 247 k-points, spin-polarised): 19 s on 16 vCPUs (Intel Xeon).", "r²SCAN single point with density of states (6 atoms, 288 k-points, 2,304-point k-mesh for the density of states, spin-polarised): 22 s on 4 vCPUs (AMD EPYC).", "r²SCAN+SOC single point with density of states (6 atoms, 288 k-points, 2,304-point k-mesh for the density of states): 26 s on 16 vCPUs (Intel Xeon).", "Together these used 56 vCPU-minutes."]}}